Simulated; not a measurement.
{"formula": "In4SbAs3", "space_group": "P-43m", "property": "dilute substitutional solute", "of": {"solute": "La"}, "method": {"name": "r²SCAN+rVV10 supercell, relaxed in a fixed cell and corrected for its strain", "program": "dft", "known_error": "In pure non-magnetic metals, plain r²SCAN missed 22 measured heats of solution by 0.13 eV on average and up to 0.5, 32 changes of volume by 0.6 Å³ and up to 3.8, with transition metals' the worst, and 18 bindings with a vacancy by 0.07 eV and up to 0.2, and all three heats at saturation were 0.3 to 0.7 eV too high; no compound was checked."}, "notes": ["One atom of La took the place of one of In or Sb or As in a supercell of 48 atoms that repeats every 10.7 Å, and the atoms were relaxed in the fixed cell. Each of three unlike sites was calculated.", "No site between the atoms was calculated. Each relaxation kept its starting symmetry, so a lower form with less would have been missed. Zero-point motion and the entropy of vibrations are left out.", "The values leave out spin–orbit coupling."], "caution": "Some of these results are doubtful; see the notes after them.", "structure": {"cell": {"a": 6.195}, "sites": [["In", "4e", 0.2582, 0.2582, 0.2582], ["Sb", "1a", 0, 0, 0], ["As", "3c", 0, 0.5, 0.5]], "relaxed_in": "r²SCAN+rVV10", "starting_structure": "an ordered model of a disordered alloy, made by putting other elements into a structure from the Materials Project or the Crystallography Open Database and relaxing it with the learned potential PET-OMat"}, "values": {"replaces": "In", "heat_of_solution_from_its_element_eV": -1.58, "chemical_potential_of_the_replaced_atom_for_that_heat_from_its_element_eV": -0.4, "heat_of_solution_at_saturation_eV": 1.77, "change_of_volume_Å3_per_solute_atom": 9.2}, "ground_state": {"method": "r²SCAN+rVV10", "program": "dft", "energy_above_hull_meV_per_atom": 18, "magnetic_order": "none"}, "notes_on_the_results": {"notes": ["Its heat of solution on In is −1.58 eV, counted from double hcp La (space group P6_3/mmc), so dissolving it gives off heat. That is for the growth of the host that favours the solute most, with a chemical potential, counted from the element at 0 K, of −0.40 eV for In, in equilibrium with elemental Sb and solid InAs from the Materials Project. It would be 0.13 eV on Sb and 0.42 eV on As, in the growth that favours each. So those differences aren't site preferences. In a growth in which the host is poorest in In, the La prefers the site of In to that of Sb by 2.11 eV. In a growth in which the host is poorest in Sb, the La prefers the site of In to that of Sb by 1.31 eV. In a growth in which the host is poorest in As, the La prefers the site of In to that of Sb by 1.31 eV. At saturation the heat on In is 1.77 eV, with chemical potentials, counted from the elements at 0 K, of −2.95 eV for La and 0.00 eV for In, in equilibrium with solid InSb from the Materials Project and solid LaAs from the Materials Project. The higher that is, the less dissolves.", "Relaxing moves the nearest atoms: 3 As by 0.28 Å outwards on average; 1 Sb by 0.47 Å inwards. By the cell's stress and the host's bulk modulus, each atom of La would swell the crystal by 9.2 Å³, or 31% of a mean atom's volume. No moment was put on the solute.", "Only the neutral solute was calculated. The host's bands only touch or overlap slightly, so the real crystal may have a gap, and a charged solute may then cost less.", "The remaining notes are on the crystal's structure and ground state.", "The ground state's bands, in r²SCAN+rVV10, touch or overlap only slightly, and that functional can close a real gap."]}, "run_times": {"this_property": ["Choice of a supercell: 2 s on 16 vCPUs (Intel Xeon).", "r²SCAN+rVV10 single point, 3 runs (8 atoms, 882 k-points): 61 to 91 s each on 4 vCPUs (AMD EPYC), summing to 3.6 min.", "r²SCAN+rVV10 single point, 3 runs (48 atoms, 147 k-points): 3.3 to 5.5 min each on 16 vCPUs (AMD EPYC), summing to 12 min.", "r²SCAN+rVV10 relaxation in a fixed cell, 6 runs (48 atoms, 16 k-points): from 47 s (5 steps) to 3.0 min (23 steps) on 16 vCPUs (AMD EPYC), summing to 11 min.", "Together these used 6.3 vCPU-hours.", "Its runs, timed or not, include those on the perfect crystal, but not any shared ones behind its elements' energies and its competing phases."]}}